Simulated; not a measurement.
{"formula": "Ti2CuAu", "space_group": "P4/mmm", "property": "magnetic ground state among collinear orders", "method": {"name": "r²SCAN", "program": "dft", "known_error": "On metals with no moment on V to Ni or in an f shell in our tests, it told rightly whether a magnet has a net moment or is an antiferromagnet in 4 of 7, gave moments to 7 of 18 that have no magnetic order, and made weak magnets' moments several times too large. Its competing phases and elements may have used any of our builds. Put on one zero, their energies agreed within 0.13 meV per atom in nine of ten, but about one magnetic run in fifty ended in another state."}, "notes": ["The moments are spins alone, and a site's is that within a sphere whose radius is about 0.4 of its atom's shortest bond.", "The values with spin–orbit coupling rest on a further run, with no atom moved and the spins started along c. All the others leave it out.", "r²SCAN can give a metal moments that are too large, or that the real one lacks, and can choose the wrong order."], "caution": "Some of these results are doubtful; see the notes after them.", "structure": {"cell": {"a": 3.952, "c": 3.972}, "sites": [["Ti", "2e", 0, 0.5, 0.5], ["Cu", "1a", 0, 0, 0], ["Au", "1c", 0.5, 0.5, 0]], "relaxed_in": "r²SCAN", "starting_structure": "a calculated one from the Alexandria database"}, "values": {"magnetic_order": "antiferromagnetic", "kind_of_order_is_decided_in_this_method": true, "net_moment_μB_per_formula_unit": 0.0, "site_moments_μB": {"Ti": [0.75, -0.75]}, "with_spin_orbit": {"sizes_of_spin_moments_μB": {"Ti": 0.75}}, "without_it_on_the_same_k_points": {"sizes_of_spin_moments_μB": {"Ti": 0.76}}, "list_of_orders": [{"order": "the ground state's order (spins opposed in none of the Ti–Ti pairs at 2.80 Å and 1/3 at 3.96 Å)", "energy_meV_per_magnetic_atom": -8.8}, {"order": "parallel spins", "energy_meV_per_magnetic_atom": 0}, {"order": "spins opposed in none of the Ti–Ti pairs at 2.80 Å and 1/6 at 3.96 Å", "energy_meV_per_magnetic_atom": 1.2}, {"order": "spins opposed in half of the Ti–Ti pairs at 2.80 Å and 2/3 at 3.96 Å", "energy_meV_per_magnetic_atom": 15.5}]}, "ground_state": {"method": "r²SCAN", "program": "dft", "energy_above_hull_meV_per_atom": 50}, "notes_on_the_results": {"notes": ["By their coarse meshes of k-points, the list's energies can be several meV off.", "Another structure of this formula, one from OQMD in space group P4mm, lies 44 meV per atom below the crystal.", "Spins are parallel out to 3.95 Å, and opposed in all of the Ti–Ti pairs at 3.97 Å and in all at 4.86 Å. The spins form alternating (001) layers, 4.0 Å apart.", "This is the lowest state found from 11 collinear starts. The list's distances and energies, per Ti, are from rougher runs with fewer k-points, on the structure relaxed from parallel spins. With the two compared states relaxed and with the full k-points, this state lies 5.1 meV per Ti below parallel spins. The list leaves out further states, from +17.9 up."]}}